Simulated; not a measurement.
{"material": "amorphous SiO₂/largely crystalline HfO₂ with an oxide layer of 75% Dy and 25% Sc", "family": "dipole layers between amorphous silica and largely crystalline hafnia", "design": {"dopant": "Sc", "codopant": "Dy", "share": 75}, "added_cations_1e14_per_cm2": {"Dy": 5.44, "Sc": 1.81}, "method": "Learned potentials made this structure. NEP89 quenched the two films, and PET-MAD relaxed them, and then, with every mass set to 25 u, melted the middle of the stack at 5000 K, held it at 3200 K for 4.5 ps, cooled it to 1400 K in 9 ps and then to 100 K, and relaxed it. r²SCAN in our DFT code at 500 eV (PAW, Γ point, dipole correction) then relaxed it for up to 12 steps, towards 0.12 eV/Å. Atoms tagged 0 stayed where the potentials put them, and those tagged 2 moved as one body. The undoped stacks' and crystalline oxides' values were calculated beforehand in our DFT code, with the same PAW files. A threshold shift is the vacuum step of a blank, which is the same stack with a layer of HfO₂, less this stack's. The learned potential is poor for open 4f shells, so it melted Y in place of Dy, and only the DFT relaxation tells the two apart. There Dy is trivalent, with its 4f electrons held in the core, so their levels are left out of the gap.", "check_against_measurements": "This method missed its check: for six elements, differences between mean shifts were 0.32 V off, where 0.25 was allowed and predicting no change gives 0.44. That supports a large change's direction, and not its size. The other quantities are unchecked. Measured with Dy alone, in other stacks: about −0.25 V from a 1 nm cap, of which an unknown share reached the interface (Van Elshocht et al., Journal of Vacuum Science and Technology B 27, 209, 2009). Measured with Sc alone, in other stacks: −0.05 V for a whole film of its oxide, with fixed charge taken out (Adachi et al., ECS Transactions 11(4), 157, 2007).", "limits": "There is no silicon channel, gate metal or fixed charge, and the layer was put at the interface by hand. The potentials have no explicit long-range electrostatics. PET-MAD's energies favour large dipoles more than r²SCAN's do, so it probably exaggerates differences between layers. The slab's free faces can set its gap. The melt's height is fixed by an assumed volume for each oxide, which the added thickness mostly repeats.", "note": "This is one small glass. Its step scatters from glass to glass by 0.6 to 1.2 V, depending on the layer, so only the mean of many is a prediction. A state's shares are as our DFT code divides it among the atoms, and another division would give other shares.", "caution": "Some of these results are doubtful; see the notes after them.", "zero_of_the_shifts": "The blank only adds HfO₂ to HfO₂, which should shift nothing, yet its vacuum step lies 0.26 ± 0.05 V from that of the stack with no layer, for an unknown cause. So the zero of these shifts is unsure by about that much, and those from the blank were mostly more negative than the measured ones.", "threshold_shift_of_all_cells_V": {"mean": -0.432, "standard_error": 0.078, "cells": 127, "mean_from_the_stack_with_no_layer": -0.169}, "r2SCAN": {"vacuum_step_hafnia_less_silica_eV": -1.869, "slab_gap_eV": 3.671, "highest_filled_state_shares": {"O": 0.94, "Si": 0.04, "Hf": 0.0, "Dy": 0.03, "Sc": 0.0}, "lowest_empty_state_shares": {"O": 0.4, "Si": 0.0, "Hf": 0.6, "Dy": 0.0, "Sc": 0.0}, "threshold_shift_V": 1.135, "largest_force_left_eV_per_angstrom": 0.067, "dopants": {"Dy": {"effective_coordination_number": 5.03, "oxygen_bond_angstrom": 2.245, "share_of_its_oxygens_on_Si": 0.56, "share_of_its_oxygens_on_Hf": 0.48}, "Sc": {"effective_coordination_number": 4.05, "oxygen_bond_angstrom": 2.01, "share_of_its_oxygens_on_Si": 0.8, "share_of_its_oxygens_on_Hf": 0.1}}, "Si_O_Si_bridges": 40, "oxygens_on_one_Si": 16, "O_O_bonds": 0}, "structure_from_the_learned_potentials": {"cell_angstrom": [10.5, 10.5, 29.0], "elements": "O O Si O O O O O O O Si O O O Si Si O O Si Si O O Si Si O O Si O Si Si O Si Si Si Si Si O Si Si O Si O Si O O O O O Si O O O O O O Si O O O O O O O Si O O Si O O O O O O Hf Hf Hf O O O Hf O O O O O Hf O O O Hf Hf Hf O O O Hf O O O O O Hf O O O O O O O Hf O O O O Hf O Hf O O Hf Hf O O O Hf O O O O O Hf O Hf Hf Hf Hf O Hf O O O Hf O Hf O O Dy Dy O Sc O O Dy Dy O O O O O Dy Sc O O Dy", "tags": "10100010110100101111011010000011100011111111101011110000100000100001011122112221211122111112122221211212212122121111121221112222222111121112222111111111111111111111", "positions_angstrom": [[8.758, 8.692, 10.076], [10.096, 2.97, 6.082], [1.98, 0.155, 11.288], [10.276, 7.886, 8.205], [8.275, 9.634, 7.562], [0.673, 5.413, 7.324], [8.201, 4.824, 10.349], [6.567, 9.819, 5.417], [1.308, 6.257, 9.748], [9.091, 6.96, 11.999], [7.968, 6.648, 6.431], [5.519, 4.81, 10.814], [10.433, 0.871, 7.626], [6.603, 4.826, 8.423], [5.21, 7.038, 14.188], [10.237, 1.318, 6.072], [3.616, 1.596, 15.477], [7.277, 8.82, 12.337], [0.168, 0.6, 13.938], [2.021, 5.307, 10.855], [8.426, 7.992, 5.575], [2.938, 1.477, 10.957], [6.964, 1.03, 10.672], [3.906, 7.888, 7.981], [3.304, 6.055, 11.712], [9.047, 0.356, 5.447], [1.273, 0.52, 8.457], [5.052, 3.951, 6.601], [8.095, 9.594, 5.949], [8.754, 8.41, 8.514], [5.609, 1.123, 11.594], [4.56, 4.987, 12.106], [3.026, 2.53, 9.659], [2.573, 0.771, 5.918], [4.541, 2.48, 7.052], [5.128, 10.182, 6.082], [1.546, 3.484, 15.666], [8.845, 2.328, 12.426], [8.036, 7.88, 11.277], [8.579, 4.222, 16.488], [6.73, 5.448, 9.953], [5.464, 5.623, 13.339], [2.095, 2.02, 15.967], [2.764, 4.054, 10.124], [0.987, 5.0, 12.012], [2.347, 10.496, 7.353], [1.503, 8.624, 14.318], [4.578, 6.407, 7.832], [8.743, 3.353, 9.807], [9.684, 2.952, 11.106], [6.81, 7.004, 10.493], [7.513, 2.306, 9.738], [7.896, 7.128, 8.0], [5.435, 1.147, 6.764], [3.135, 2.264, 6.256], [9.962, 4.317, 7.044], [0.916, 0.419, 12.489], [4.354, 2.448, 8.659], [2.32, 7.533, 7.742], [6.473, 6.124, 6.074], [8.878, 5.3, 6.321], [1.109, 0.936, 5.237], [4.12, 8.412, 9.464], [0.96, 6.769, 8.217], [9.624, 3.639, 8.491], [4.681, 8.892, 6.967], [5.628, 5.337, 7.224], [1.749, 2.047, 8.813], [3.78, 10.468, 5.158], [2.975, 9.512, 11.844], [1.149, 0.857, 15.212], [1.222, 10.242, 9.879], [5.745, 5.621, 21.831], [7.0, 2.119, 23.413], [8.615, 4.053, 18.44], [5.582, 2.122, 19.731], [8.468, 5.624, 22.018], [5.745, 2.12, 21.831], [5.708, 0.371, 23.788], [0.52, 8.742, 16.011], [5.706, 7.376, 23.787], [4.823, 8.14, 13.056], [4.575, 3.84, 20.236], [1.725, 3.854, 19.496], [0.453, 3.872, 23.779], [9.584, 7.372, 22.306], [7.6, 0.659, 16.849], [9.843, 7.441, 20.098], [6.794, 3.499, 18.974], [3.222, 0.245, 18.299], [8.545, 0.265, 18.559], [7.002, 9.118, 23.413], [1.834, 0.332, 19.77], [3.22, 2.122, 22.027], [5.748, 9.117, 21.829], [9.582, 3.872, 22.305], [0.454, 0.371, 23.78], [4.575, 9.182, 18.054], [8.47, 9.121, 22.019], [10.02, 9.27, 18.109], [10.108, 5.598, 18.155], [4.332, 7.374, 22.317], [9.844, 0.303, 20.211], [8.149, 7.37, 23.836], [2.894, 3.872, 23.839], [5.004, 7.374, 20.174], [5.706, 3.874, 23.788], [5.919, 0.059, 14.685], [8.147, 3.872, 23.831], [1.744, 9.121, 23.413], [1.279, 6.946, 16.43], [0.452, 7.372, 23.78], [6.977, 0.592, 19.745], [9.565, 2.133, 18.364], [5.607, 5.489, 19.504], [9.146, 7.773, 16.248], [0.682, 2.154, 19.614], [0.496, 5.616, 21.823], [4.527, 5.754, 17.98], [1.746, 5.62, 23.411], [7.001, 5.622, 23.412], [1.879, 7.317, 19.402], [4.434, 0.317, 20.162], [7.516, 5.94, 18.773], [9.583, 0.373, 22.307], [3.217, 9.124, 22.027], [2.893, 0.372, 23.842], [3.218, 5.623, 22.025], [0.492, 2.12, 21.825], [8.149, 0.37, 23.834], [4.334, 0.373, 22.318], [4.809, 1.568, 17.931], [8.83, 7.391, 18.206], [0.773, 9.042, 19.707], [5.761, 9.194, 19.68], [4.334, 3.874, 22.316], [6.09, 2.874, 14.982], [5.876, 1.346, 16.162], [3.832, 7.034, 15.034], [0.494, 9.117, 21.825], [8.466, 2.121, 22.019], [1.746, 2.121, 23.411], [2.892, 7.372, 23.84], [0.841, 5.581, 19.773], [7.964, 3.606, 12.856], [2.026, 9.35, 17.396], [5.207, 9.221, 11.056], [4.703, 1.836, 13.405], [9.774, 3.936, 20.201], [2.795, 7.906, 13.166], [3.986, 3.629, 12.649], [9.793, 1.952, 13.675], [3.308, 7.352, 17.267], [0.161, 5.101, 15.88], [9.704, 9.915, 14.516], [9.418, 5.367, 14.2], [8.128, 1.002, 11.872], [1.947, 1.71, 17.597], [6.675, 10.235, 9.821], [7.386, 4.709, 14.718], [9.555, 5.119, 12.27], [7.491, 8.812, 18.714], [6.613, 7.144, 14.969], [7.616, 9.122, 14.505]]}, "structure_after_r2SCAN": {"cell_angstrom": [10.5, 10.5, 29.0], "elements": "O O Si O O O O O O O Si O O O Si Si O O Si Si O O Si Si O O Si O Si Si O Si Si Si Si Si O Si Si O Si O Si O O O O O Si O O O O O O Si O O O O O O O Si O O Si O O O O O O Hf Hf Hf O O O Hf O O O O O Hf O O O Hf Hf Hf O O O Hf O O O O O Hf O O O O O O O Hf O O O O Hf O Hf O O Hf Hf O O O Hf O O O O O Hf O Hf Hf Hf Hf O Hf O O O Hf O Hf O O Dy Dy O Sc O O Dy Dy O O O O O Dy Sc O O Dy", "tags": "10100010110100101111011010000011100011111111101011110000100000100001011122112221211122111112122221211212212122121111121221112222222111121112222111111111111111111111", "positions_angstrom": [[8.764, 8.714, 10.068], [10.096, 2.97, 6.082], [2.014, 0.148, 11.252], [10.276, 7.886, 8.205], [8.275, 9.634, 7.562], [0.673, 5.413, 7.324], [8.175, 4.752, 10.329], [6.567, 9.819, 5.417], [1.27, 6.26, 9.758], [9.185, 6.885, 11.856], [7.968, 6.648, 6.431], [5.492, 4.791, 10.762], [10.433, 0.871, 7.626], [6.603, 4.826, 8.423], [5.206, 6.934, 14.075], [10.237, 1.318, 6.072], [3.519, 1.343, 15.263], [7.33, 8.754, 12.312], [0.086, 0.441, 13.813], [1.99, 5.273, 10.823], [8.426, 7.992, 5.575], [2.923, 1.517, 10.964], [6.95, 0.97, 10.496], [3.906, 7.888, 7.981], [3.275, 6.01, 11.678], [9.047, 0.356, 5.447], [1.273, 0.52, 8.457], [5.052, 3.951, 6.601], [8.095, 9.594, 5.949], [8.754, 8.41, 8.514], [5.602, 1.097, 11.406], [4.52, 4.919, 12.043], [3.022, 2.543, 9.633], [2.573, 0.771, 5.918], [4.541, 2.48, 7.052], [5.128, 10.182, 6.082], [1.543, 3.298, 15.453], [8.791, 2.188, 12.303], [8.094, 7.837, 11.249], [8.582, 3.891, 16.161], [6.725, 5.428, 9.944], [5.447, 5.494, 13.283], [2.034, 1.826, 15.77], [2.761, 4.077, 10.04], [0.984, 4.882, 11.978], [2.347, 10.496, 7.353], [1.532, 8.563, 14.121], [4.578, 6.407, 7.832], [8.715, 3.294, 9.751], [9.668, 2.854, 11.026], [6.839, 6.973, 10.483], [7.494, 2.259, 9.595], [7.896, 7.128, 8.0], [5.435, 1.147, 6.764], [3.135, 2.264, 6.256], [9.962, 4.317, 7.044], [0.902, 0.364, 12.403], [4.354, 2.448, 8.659], [2.32, 7.533, 7.742], [6.473, 6.124, 6.074], [8.878, 5.3, 6.321], [1.109, 0.936, 5.237], [4.09, 8.392, 9.473], [0.96, 6.769, 8.217], [9.624, 3.639, 8.491], [4.681, 8.892, 6.967], [5.628, 5.337, 7.224], [1.736, 2.044, 8.817], [3.78, 10.468, 5.158], [3.105, 9.623, 11.861], [1.024, 0.686, 15.113], [1.274, 10.208, 9.856], [5.772, 5.331, 21.447], [7.026, 1.829, 23.028], [8.604, 3.76, 18.088], [5.585, 1.854, 19.357], [8.495, 5.333, 21.633], [5.772, 1.83, 21.446], [5.734, 0.08, 23.403], [0.472, 8.498, 15.759], [5.733, 7.086, 23.402], [4.88, 7.986, 12.896], [4.583, 3.563, 19.858], [1.729, 3.578, 19.178], [0.48, 3.582, 23.395], [9.611, 7.082, 21.921], [7.509, 0.216, 16.396], [9.857, 7.166, 19.722], [6.766, 3.197, 18.535], [3.205, 0.0, 18.016], [8.518, -0.009, 18.146], [7.029, 8.828, 23.028], [1.841, 0.068, 19.506], [3.247, 1.832, 21.642], [5.775, 8.826, 21.445], [9.609, 3.581, 21.92], [0.48, 0.081, 23.395], [4.553, 8.95, 17.68], [8.496, 8.83, 21.634], [9.964, 9.006, 17.743], [10.088, 5.309, 17.798], [4.359, 7.084, 21.933], [9.829, 0.003, 19.814], [8.176, 7.08, 23.451], [2.921, 3.582, 23.455], [4.976, 7.087, 19.768], [5.733, 3.584, 23.403], [5.728, -0.113, 14.338], [8.174, 3.582, 23.447], [1.771, 8.83, 23.028], [1.267, 6.715, 16.132], [0.479, 7.081, 23.395], [6.961, 0.314, 19.326], [9.52, 1.829, 17.984], [5.596, 5.198, 19.108], [9.134, 7.483, 15.948], [0.672, 1.873, 19.238], [0.522, 5.326, 21.439], [4.551, 5.462, 17.569], [1.773, 5.329, 23.027], [7.028, 5.332, 23.028], [1.891, 7.005, 19.067], [4.438, 0.035, 19.799], [7.508, 5.633, 18.43], [9.61, 0.082, 21.922], [3.244, 8.834, 21.642], [2.92, 0.082, 23.457], [3.245, 5.333, 21.641], [0.519, 1.829, 21.44], [8.176, 0.08, 23.45], [4.36, 0.082, 21.934], [4.749, 1.333, 17.607], [8.801, 7.095, 17.885], [0.784, 8.792, 19.296], [5.749, 8.91, 19.296], [4.361, 3.584, 21.931], [5.988, 2.668, 14.698], [5.776, 1.124, 15.819], [3.783, 6.951, 14.838], [0.521, 8.827, 21.44], [8.492, 1.831, 21.634], [1.773, 1.831, 23.027], [2.919, 7.082, 23.456], [0.84, 5.297, 19.403], [7.886, 3.452, 12.696], [1.926, 9.077, 17.273], [5.282, 9.164, 10.999], [4.478, 1.643, 13.115], [9.779, 3.626, 19.825], [2.852, 7.864, 13.006], [3.922, 3.563, 12.542], [9.678, 1.776, 13.583], [3.28, 7.107, 17.032], [0.126, 4.894, 15.579], [9.672, 9.7, 14.328], [9.291, 5.232, 14.004], [8.119, 0.878, 11.678], [1.897, 1.491, 17.395], [6.656, 10.167, 9.667], [7.288, 4.501, 14.519], [9.531, 5.012, 12.111], [7.465, 8.509, 18.37], [6.56, 7.062, 14.913], [7.546, 9.042, 14.482]]}, "notes_on_the_results": {"known_limit": "Where our DFT code holds a lanthanide's 4f shell in the core, it uses pslibrary's PAW files with an added f projector. That projector was set by agreement with VASP, so a repeat in VASP isn't wholly independent. "}, "run_times": ["melt and quench of 2 cells with the learned potential PET-MAD, 64 runs (164 atoms): 2,870 to 5,125 s each on 4 vCPUs (AMD EPYC).", "r²SCAN relaxation in our DFT code, 128 runs (164 atoms): 122 to 1,159 s each on 16 vCPUs (AMD EPYC, Intel Xeon).", "HSE06 single point in our DFT code, 4 runs (164 atoms): 461 to 818 s each on 16 vCPUs (AMD EPYC, Intel Xeon)."]}